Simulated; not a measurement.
{"formula": "AgInS2", "space_group": "I-42d", "property": "relaxed structure and ground state", "method": {"name": "PBEsol", "program": "dft", "in_general": "The crystal is relaxed with density functional theory in a plane-wave PAW code, using PBEsol, a GGA functional, with spin. DFT starts from a learned potential's guess (PET-MAD or PET-OMat) where that lies near the starting structure, and from the starting structure too where the guess goes far. A few collinear magnetic orders are tried wherever a moment survives, and the relaxation keeps the starting symmetry unless such an order lowers it. All this is at 0 K, for perfectly ordered crystals, without zero-point energy, spin–orbit coupling, a Hubbard U or long-range dispersion forces."}, "structure": {"cell": {"a": 5.8, "c": 11.342}, "sites": [["Ag", "4a", 0, 0, 0], ["In", "4b", 0, 0, 0.5], ["S", "8d", 0.2543, 0.25, 0.125]], "relaxed_in": "PBEsol", "starting_structure": "a measured one from the Crystallography Open Database", "before_relaxation": {"space_group": "I-42d", "cell": {"a": 5.876, "c": 11.198}, "sites": [["Ag", "4a", 0, 0, 0], ["In", "4b", 0, 0, 0.5], ["S", "8d", 0.2639, 0.25, 0.125]]}}, "values": {"volume_Å3_per_atom": 23.85, "density_g_per_cm3": 4.99, "formation_energy_eV_per_atom": -0.43, "band_gap_eV": 0.26, "least_direct_gap_eV": 0.26, "magnetic_order": "none"}, "measured": ["Measured at an unlisted temperature: a = 5.876 Å and c = 11.198 Å (Vaipolin et al., Crystal Research and Technology, 1988; COD 1509402). The relaxed volume is 1.3% smaller. In the measured cell, the relaxed fractional coordinates put every atom within 0.06 Å of its measured place."], "notes_on_the_results": {"notes": ["Relaxed AgInS₂: space group I-42d, 8 atoms in the primitive cell, 23.85 Å³ per atom, 4.99 g/cm³", "Neighbours: Ag has 4 S at 2.51 Å [AgS₄ tetrahedron]. In has 4 S at 2.48 Å [InS₄ tetrahedron]. S has 2 In at 2.48 Å and 2 Ag at 2.51 Å.", "Formation energy: −0.430 eV per atom, from fcc Ag (space group Fm-3m), tetragonal In (space group I4/mmm) and orthorhombic S₈ (space group Fddd).", "Magnetism: no moments survive from a start with parallel spins.", "Band gap (PBEsol): 0.26 eV, direct, at Γ."]}, "run_times": {"this_calculation": ["PBEsol single point, 5 runs (8 atoms): from 6 s (75 k-points, light settings) to 16 s (75 k-points, spin-polarised) on 4 vCPUs (Intel Xeon), summing to 54 s.", "PBEsol relaxation (8 atoms, 5×5×5 k-mesh, 5 steps): 25 s on 4 vCPUs (Intel Xeon).", "PBEsol single point with band energies, 3 runs (8 atoms, 147 k-points): from 4 s (bands at 3 k-points) to 18 s (bands at 70 k-points) on 4 vCPUs, summing to 32 s.", "Together these used 7.4 vCPU-minutes."]}}